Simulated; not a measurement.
{"formula": "Hg3CdS4", "space_group": "Pmn2_1", "property": "point defect", "of": {"defect": "Cd vacancy"}, "method": {"name": "r²SCAN+rVV10 supercell at one k-point, searched from several starting structures in PBEsol, corrected for its size, and set against HSE06's band edges", "program": "VASP 6.6.1, with our DFT code for the band edges and the permittivity, and pydefect 0.10.1 for the correction"}, "caution": "Some of these results are doubtful; see the notes after them.", "values": {"host_band_gap_eV": 0.89, "stable_charges": [4, 2, 0, -2], "transition_levels": [{"charges": "+4/+2", "above_valence_band_eV": 0.28, "below_conduction_band_eV": 0.61}, {"charges": "+2/0", "above_valence_band_eV": 0.52, "below_conduction_band_eV": 0.37}, {"charges": "0/-2", "above_valence_band_eV": 0.65, "below_conduction_band_eV": 0.24}], "formation_energy_with_fermi_level_at_valence_band_top_eV": {"+4": -0.12, "+3": 0.36, "+2": 0.43, "+1": 1.18, "0": 1.47, "-2": 2.77}, "formation_energy_with_fermi_level_in_mid_gap_eV": 1.32, "growth_for_these_energies": {"favours_the_defect": "most", "chemical_potentials_from_elements_at_0_K_eV": {"Cd": -1.57}, "in_equilibrium_with": ["the phases into which the crystal would decompose, in its place", "elemental S", "solid CdS from the Materials Project"]}, "opposite_growth": {"chemical_potentials_from_elements_at_0_K_eV": {"Cd": -1.09}, "in_equilibrium_with": ["the phases into which the crystal would decompose, in its place", "elemental Hg", "solid CdS from the Materials Project", "solid HgS from the Materials Project"], "adds_to_formation_energy_eV": 0.48}}, "structure": {"cell": {"a": 8.323, "b": 7.209, "c": 6.791}, "sites": [["Hg", "2a", 0, 0.1672, 0], ["Hg", "4b", 0.2497, 0.3333, 0.4999], ["Cd", "2a", 0, 0.8327, 0.4997], ["S", "2a", 0, 0.1641, 0.6231], ["S", "2a", 0, 0.8332, 0.1262], ["S", "4b", 0.2486, 0.6673, 0.6229]], "relaxed_in": "r²SCAN+rVV10", "starting_structure": "a calculated one from the Alexandria database"}, "ground_state": {"method": "r²SCAN+rVV10", "program": "our DFT code", "energy_above_hull_meV_per_atom": 36, "magnetic_order": "none"}, "notes_on_the_results": {"notes": ["Charges from +4 to −2 were calculated, in a supercell of 48 atoms whose images lie 9.9 Å apart. There, at one mean-value k-point, away from Γ, VASP relaxed 46 defect structures with PBEsol, and then, with r²SCAN+rVV10, the best at each charge that the defect held. A relaxation stops, often at its first step in the second functional, once it is predicted to gain under 4 meV more in the first or 8 meV in the second, and that gain is counted. One that runs out of steps may have up to 50 meV left. The size correction (after Kumagai and Oba) uses a static permittivity of 15.6 to 16.8 by axis, from our DFT code's perturbation theory with r²SCAN. That functional gives this crystal a direct gap of only 0.31 eV, so the permittivity is a rough one, from a coarse k-mesh that avoids the points of high symmetry.", "Aligned by the mean electrostatic potential, HSE06's valence-band top lies 0.34 eV below r²SCAN+rVV10's, and its conduction-band bottom 0.29 eV above r²SCAN+rVV10's, whose gap is 0.26 eV with the supercell's settings. These values leave out spin–orbit coupling, which narrows the ground state's gap by 0.04 eV. Unless it is said below, a deep level stays put while those edges move, so its depth changes by that edge's shift.", "The level (+4/+2) takes more than one electron at once (negative U), and there the charge +3 lies 0.21 eV higher. The level (+2/0) takes more than one electron at once (negative U), and there the charge +1 lies 0.23 eV higher. The level (0/−2) takes more than one electron at once (negative U), and there the charge −1 lies 0.20 eV higher.", "At a charge of −2, its 4 nearest S (at first 2.53 Å away) move about 0.3 Å inwards. At a charge of 0, one S atom nearby moves 1.1 Å towards the site, and then has 1 S at 2.08 Å, while one other S atom moves 1.0 Å towards the site. At a charge of +2, one S atom nearby moves 2.2 Å, and then has 2 S at 2.03 to 2.09 Å. At a charge of +4, one S atom nearby moves 2.3 Å, into the empty site, and then has 2 S at 1.98 to 2.11 Å, while one other S atom moves 2.1 Å towards the site, and 4 atoms have between them formed 3 S–S bonds of 1.98 to 2.11 Å.", "These energies put the crystal 36 meV per atom above its competing phases of other formulas, so it is taken as level with them, which narrows the chemical potentials' range or fixes them.", "At a charge of −2 the defect can capture a hole from the valence-band top, which frees 0.45 eV. Its luminescence isn't settled, since its level (−1/−2) turns on whether one of its orbitals moves with a band edge, which is in doubt, so these numbers are only for information. The atoms then move, by 2.1 amu^½ Å in mass-weighted distance, and give 0.11 eV to phonons, so the emission peaks at 0.34 eV. Of that relaxation, 0.08 eV is the correction for the cell's size, mostly for the ions' polarisation beyond it. The motion and its forces are only those within the cell. They relax too little within the cell for the phonons' energy to be told from noise, but by a classical estimate the band is 0.18 eV wide at half its height at 300 K. As it came, that energy is 15 meV, for a Huang–Rhys factor of 7.1, which is only for information. The two states' parabolas cross 0.27 eV up, which is the classical barrier to capture without light. Any error in HSE06's gap passes into these energies. This capture is at the level (−1/−2), 0.45 eV above the valence-band top and 0.44 eV below the conduction-band bottom. That isn't among the levels above, since the state at a charge of −1 misses being stable by 0.20 eV where it comes nearest. In that state, with one unpaired electron and 33% of the atoms' spin on three S, its 4 nearest S (at first 2.53 Å away) move about 0.25 Å inwards.", "At a charge of +3 at least one starting structure didn't settle, or rearranged the whole cell, and is left out. At a charge of 0 or above, the vacancy's holes can bond the anions around it in many ways. So further starting structures brought those anions together, or moved one towards the empty site. The most promising new structures, if any, were also relaxed in r²SCAN+rVV10, and count where it finds them clearly lower. A still lower one isn't ruled out. That near the valence-band top, and at so high a charge, (+4/+2) may not lie in the gap at all, given the error of the correction for the cell's size. That near the conduction-band bottom, and at so high a charge, (0/−2) may not lie in the gap at all, given the error of the correction for the cell's size.", "These numbers aren't settled, and are only for information. With the Fermi level at the valence-band top, the formation energy came out at 2.32 eV at a charge of −1.", "With the Fermi level less than 0.03 eV above the valence-band top its energy is below zero, so it would form until it had pushed the Fermi level back.", "The level (+4/+2) lies inside r²SCAN's own valence band, and would leave the gap if it moved with that edge to HSE06's. The level (0/−2) lies inside r²SCAN's own conduction band, and would leave the gap if it moved with that edge to HSE06's. Only the nearest neighbours are listed, so longer bonds may be left out.", "Another form of this crystal is 1 meV per atom lower, so this one may be unstable to a distortion that this supercell can't hold.", "The remaining notes are on the crystal's structure and ground state.", "In r²SCAN+rVV10, a gap as narrow as this crystal's is often half the real one, or less."], "on_the_method": {"known_error": "This sort of defect wasn't checked systematically, but donors' levels deeper than 0.1 eV were 0.4 eV from measured ones on average, and anion vacancies' 0.6 eV; formation energies were 0.5 eV off for Schottky and Frenkel pairs, nearly all in halides, and a like calculation of neutral oxygen vacancies was 0.8 eV off."}}, "run_times": {"this_property": ["Our DFT code, r²SCAN single point, 2 runs (16 atoms): 17 s (24 k-points) and 50 s (96 k-points) on 4 vCPUs (AMD EPYC).", "Our DFT code, r²SCAN single point with band energies (16 atoms, 72 k-points, bands at 93 k-points): 28 s on 16 vCPUs (AMD EPYC).", "Our DFT code, r²SCAN single point with band energies (16 atoms, 72 k-points, bands at 4 k-points): 35 s on 4 vCPUs (AMD EPYC).", "Our DFT code, HSE06 single point (16 atoms, 54 k-points): 2.0 min on 32 vCPUs (AMD EPYC).", "Our DFT code, r²SCAN single point with band energies (16 atoms, 54 k-points, bands at 4 k-points): 30 s on 4 vCPUs (AMD EPYC).", "Our DFT code, r²SCAN DFPT permittivity and Born charges with their ground state (16 atoms, 24 k-points): 4.3 min on 16 vCPUs (AMD EPYC).", "Our DFT code, r²SCAN DFPT Γ-point phonons with their ground state (16 atoms, 24 k-points): 37 min on 16 vCPUs (AMD EPYC).", "pydefect, finite-size charge corrections, 47 runs: 2 to 3 s each on 4 vCPUs, summing to 99 s.", "Its runs, timed or not, include those on the perfect crystal, and any on an element, but not those behind its hull of competing phases."]}}